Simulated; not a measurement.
{"formula": "Y3Al2Ge2", "space_group": "Immm", "property": "electric field gradients and quadrupole couplings", "method": {"name": "r²SCAN", "program": "dft", "known_error": "In our tests on 74 crystals, none a known magnet or with a U, 83 quadrupole couplings lay typically 10% from the measured ones, but small ones can be far off, and in four salts with nearly degenerate d orbitals Fe's Mössbauer splittings were mostly 1.6 to 3 times too large."}, "notes": ["The gradients are for atoms at rest. Vzz is the tensor's principal value of largest size. A coupling is the size of eQVzz/h, for the isotope's tabulated quadrupole moment Q (Stone, IAEA, INDC(NDS)-0833, 2021). A site's number counts its element's sites in the structure's order.", "The gradients are those of the magnetic state, whose order, uneven filling of the orbitals or slight distortion can give a site a gradient or an asymmetry that the structure's symmetry forbids. Where it makes a site's atoms differ, the largest is given. An NQR line leaves out the hyperfine field of that order, which would split it."], "caution": "Some of these results are doubtful; see the notes after them.", "structure": {"cell": {"a": 3.994, "b": 4.277, "c": 18.498}, "sites": [["Y", "2a", 0, 0, 0], ["Y", "4j", 0.5, 0, 0.1867], ["Al", "4i", 0, 0, 0.4326], ["Ge", "4j", 0.5, 0, 0.3497]], "relaxed_in": "r²SCAN", "starting_structure": "a guess, made by putting other elements into a structure that a learned potential had relaxed, and scaling its cell"}, "values": {"sites": {"Y1": {"Vzz_1e21_V_per_m2": -5.58, "asymmetry": 0.44}, "Y2": {"Vzz_1e21_V_per_m2": 1.22, "asymmetry": 0.13}, "Al": {"Vzz_1e21_V_per_m2": 1.16, "asymmetry": 0.0, "Vzz_axis": "along a", "isotope": "27Al", "quadrupole_coupling_size_MHz": 4.12, "highest_NQR_line_MHz": 1.24}, "Ge": {"Vzz_1e21_V_per_m2": 4.69, "asymmetry": 0.53, "isotope": "73Ge", "quadrupole_coupling_size_MHz": 22.2, "highest_NQR_line_MHz": 3.62}}}, "ground_state": {"method": "r²SCAN", "program": "dft", "energy_above_hull_meV_per_atom": 11, "magnetic_order": "antiferromagnetic"}, "notes_on_the_results": {"notes": ["By Löwdin's projections, Al's p orbital along the axis of Vzz holds 0.69 electrons, and the two across it 0.84 each on average. These counts move charge from anions to cations, so they compare only between sites with like neighbours, and to about 0.03 electron. In our tests an imbalance of under 0.2 electron followed the gradient poorly.", "At Y1, Y2 and Ge, a coarser mesh of k-points may change the gradient by up to a quarter, or by 0.04 × 10²¹ V/m² where it is small.", "The remaining notes are on the crystal's structure and ground state.", "Each spin is spread over several atoms or lies between them. The spin density's absolute value adds up to 0.85 μB per formula unit, and the moments within atomic spheres, without their signs, to 0.30. The state that counts as parallel spins has a net moment of 0.56 μB per formula unit. DFT often gives a metal weak moments that the real one lacks, so this one's may not be real."]}, "run_times": {"this_property": ["r²SCAN single point with electric field gradients, 2 runs (14 atoms, spin-polarised): 2.2 min (288 k-points) and 6.3 min (624 k-points) on 4 vCPUs (Intel Xeon).", "r²SCAN single point (14 atoms, 320 k-points, spin-polarised): 4.9 min on 4 vCPUs (Intel Xeon).", "Together these used 54 vCPU-minutes."]}}